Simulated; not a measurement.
{"formula": "CaLaMnFeO6", "space_group": "Pc", "property": "magnetic ground state among collinear orders", "method": {"name": "r²SCAN+U (U = 1.7 eV on Mn and 2.5 eV on Fe)", "program": "dft", "known_error": "On oxides and halides with a U in our tests, it told rightly whether a magnet has a net moment or is an antiferromagnet in 158 of 184, missed measured ordered moments by 0.3 μB on average, and gave an order to 10 of 11 that really have none. Its competing phases and elements may have used one too. Put on one zero, their energies agreed within 0.13 meV per atom in nine of ten, but about one magnetic run in fifty ended in another state."}, "notes": ["The moments are spins alone, and a site's is that within a sphere whose radius is about 0.4 of its atom's shortest bond.", "A label such as O1 counts that element's sites, in the structure's order.", "In our tests on oxides, the gap in r²SCAN with a U missed measured ones by 0.5 eV on average, and was about as often too wide as too narrow."], "caution": "Some of these results are doubtful; see the notes after them.", "structure": {"cell": {"a": 5.427, "b": 5.438, "c": 9.385, "beta": 125.24}, "sites": [["Ca", "2a", 0, 0.2145, 0], ["La", "2a", 0.4877, 0.273, 0.4997], ["Mn", "2a", 0.2423, 0.2502, 0.7503], ["Fe", "2a", 0.7414, 0.2509, 0.2491], ["O", "2a", 0.0023, 0.4616, 0.7877], ["O", "2a", 0.0575, 0.0228, 0.2826], ["O", "2a", 0.4146, 0.472, 0.2118], ["O", "2a", 0.4812, 0.0319, 0.7174], ["O", "2a", 0.5588, 0.2595, 0.9944], ["O", "2a", 0.9363, 0.2359, 0.5051]], "relaxed_in": "r²SCAN+U (U = 1.7 eV on Mn and 2.5 eV on Fe)", "starting_structure": "a calculated one from the Materials Project"}, "values": {"magnetic_order": "ferromagnetic", "kind_of_order_is_decided_in_this_method": true, "net_moment_μB_per_formula_unit": 8.0, "magnetisation_T": 0.82, "site_moments_μB": {"Mn": 2.78, "Fe": 3.92, "O1": 0.09, "O2": 0.09, "O3": 0.09, "O4": 0.09, "O5": 0.09, "O6": 0.09}, "list_of_orders": [{"order": "parallel spins", "energy_meV_per_magnetic_atom": 0}, {"order": "spins opposed in 1/3 of the Fe–Mn pairs at 3.84 Å and half of the Fe–Fe pairs at 5.43 Å", "energy_meV_per_magnetic_atom": 12.2}, {"order": "spins opposed in half of the Fe–Mn pairs at 3.84 Å and half of the Fe–Fe pairs at 5.43 Å", "energy_meV_per_magnetic_atom": 23}, {"order": "Fe opposed to Mn (spins opposed in all of the Fe–Mn pairs at 3.84 Å and none of the Fe–Fe pairs at 5.43 Å)", "energy_meV_per_magnetic_atom": 84}]}, "ground_state": {"method": "r²SCAN+U", "program": "dft", "energy_above_hull_meV_per_atom": 0}, "notes_on_the_results": {"notes": ["By their coarse meshes of k-points, the list's energies can be several meV off.", "The pairs that O bridges at over 140° are Fe–O–Mn at 3.84 Å (157 to 161°).", "This is the lowest state found from 18 collinear starts. The list's distances and energies, per Mn or Fe atom, are from rougher runs with fewer k-points, on the structure relaxed from parallel spins. With the two compared states relaxed and with the full k-points, the best other state of short period lies 18.5 meV per Mn or Fe atom higher. An order that turns over less often, as with two layers up and two down, lies closer to parallel spins, at +9.2 meV per Mn or Fe atom with the full k-points, but isn't counted as the best other state. The gap depends on the magnetic order: on the k-points of the final runs in r²SCAN+U, an order with opposed spins at +18.5 meV per Mn or Fe atom has a gap about 0.4 eV wider than the given order's. The list leaves out further states, from +19.3 up."]}}